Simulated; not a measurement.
{"formula": "Ag4Zn4Al", "space_group": "I4/mmm", "property": "electric field gradients and quadrupole couplings", "method": {"name": "r²SCAN", "program": "dft", "known_error": "In our tests on 74 crystals, 83 quadrupole couplings of various elements lay typically 10% from the measured ones, and within 25% four times in five, though small ones can be far off."}, "notes": ["The gradients are for atoms at rest. Vzz is the tensor's principal value of largest size. A coupling is the size of eQVzz/h, for the isotope's tabulated quadrupole moment Q (Stone, IAEA, INDC(NDS)-0833, 2021)."], "caution": "Some of these results are doubtful; see the notes after them.", "structure": {"cell": {"a": 8.653, "c": 3.729}, "sites": [["Ag", "8h", 0.3355, 0.3355, 0], ["Zn", "8i", 0.3407, 0, 0], ["Al", "2a", 0, 0, 0]], "relaxed_in": "r²SCAN", "starting_structure": "a calculated one from the Alexandria database"}, "values": {"sites": {"Ag": {"Vzz_1e21_V_per_m2": 2.16, "asymmetry": 0.66}, "Zn": {"Vzz_1e21_V_per_m2": -0.88, "asymmetry": 0.8, "isotope": "67Zn", "quadrupole_coupling_size_MHz": 2.58, "highest_NQR_line_MHz": 0.706}, "Al": {"Vzz_1e21_V_per_m2": -0.33, "asymmetry": 0.0, "Vzz_axis": "along c", "isotope": "27Al", "quadrupole_coupling_size_MHz": 1.17, "highest_NQR_line_MHz": 0.352}}}, "ground_state": {"method": "r²SCAN", "program": "dft", "energy_above_hull_meV_per_atom": 34, "magnetic_order": "none"}, "notes_on_the_results": {"notes": ["At Al, a coarser mesh of k-points changes the gradient by 15%.", "By Löwdin's projections, Al's p orbital along the axis of Vzz holds 0.94 electrons, and the two across it 1.05 each on average. These counts move charge from anions to cations, so they compare only between sites with like neighbours, and to about 0.03 electron. In our tests an imbalance of under 0.2 electron followed the gradient poorly.", "At Ag and Zn, a coarser mesh of k-points may change the gradient by up to a quarter, or by 0.04 × 10²¹ V/m² where it is small."]}, "run_times": {"this_property": ["r²SCAN single point with electric field gradients (9 atoms, 3,000 k-points): 16 s on 16 vCPUs (AMD EPYC).", "r²SCAN single point with electric field gradients (9 atoms, 1,440 k-points): 32 s on 4 vCPUs (AMD EPYC).", "r²SCAN single point (9 atoms, 648 k-points): 28 s on 4 vCPUs (AMD EPYC).", "Together these used 8.3 vCPU-minutes."]}}